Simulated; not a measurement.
{"formula": "Cs2Rb2BeAs2", "space_group": "R-3m", "property": "effective masses", "method": {"name": "r²SCAN+rVV10 without spin–orbit coupling or phonons, as the bare bands' conductivity masses, averaged over each edge's carriers at 300 K", "program": "The DFT code and BoltzTraP2 26.3.1", "known_error": "In our tests against HSE06 with spin–orbit coupling, r²SCAN's mean masses were 8% off for the electrons of 12 semiconductors and 13% off for the holes of nine, which were mostly too light."}, "notes": ["A carrier's mass is the harmonic mean over directions.", "The distance to the next band is the least at one k-point, among the states within 0.1 eV of the edge.", "Coordinates of k are in the reciprocal axes of the conventional cell."], "caution": "The crystal's structure or ground state is in some doubt; see the notes after the results.", "structure": {"cell": {"a": 5.933, "c": 27.562}, "sites": [["Cs", "6c", 0, 0, 0.2074], ["Rb", "6c", 0, 0, 0.3688], ["Be", "3a", 0, 0, 0], ["As", "6c", 0, 0, 0.075]], "relaxed_in": "r²SCAN+rVV10", "starting_structure": "a calculated one from the Open Quantum Materials Database"}, "values": {"electron_mass_mₑ": 0.31, "electron_masses_by_direction_mₑ": {"in the ab plane": 0.3, "along c": 0.33}, "electron_density_of_states_mass_mₑ": 0.3, "effective_density_of_conduction_states_at_300_K_per_cm3": 4.1e+18, "conduction_bottom_at": "Γ", "distance_to_the_next_conduction_band_eV": 1.38, "hole_mass_mₑ": 1.7, "hole_masses_by_direction_mₑ": {"in the ab plane": 2.1, "along c": 1.3}, "hole_density_of_states_mass_mₑ": 3.6, "effective_density_of_valence_states_at_300_K_per_cm3": 1.7e+20, "valence_top_at": "zone-boundary point k = (0.5, 0, 0.5)", "distance_to_the_next_valence_band_eV": 0.23}, "ground_state": {"method": "r²SCAN+rVV10", "program": "dft", "energy_above_hull_meV_per_atom": 2, "magnetic_order": "none"}, "notes_on_the_results": {"notes": ["The remaining notes are on the crystal's structure and ground state.", "At its size, the gap in r²SCAN+rVV10 is typically 20 to 40% too narrow, by our tests, and can be under half the real one."]}, "run_times": {"this_property": ["r²SCAN+rVV10 single point with band energies, 2 runs (7 atoms, 32 k-points): 6 s (bands at 29 k-points) and 9 s (bands at 28 k-points) on 4 vCPUs (AMD EPYC).", "r²SCAN+rVV10 single point with band energies, 4 runs (7 atoms, 32 k-points): from 5 s (bands at 177 k-points) to 12 s (bands at 320 k-points) on 16 vCPUs, summing to 37 s.", "BoltzTraP2, band interpolation and Boltzmann transport (7 atoms, 3 bands, 335 irreducible k-points): 8 s on 4 vCPUs (Intel Xeon).", "Together these used 11 vCPU-minutes."]}}